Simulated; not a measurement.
{"film": "amorphous Ga–Zn oxide (Ga:Zn = 1:2)", "defect": "one H in an oxygen vacancy", "method": "Plane-wave PAW DFT in VASP 6.6.1, with the potentials In_d, Ga_d_GW, Zn, O and H, at 450 eV, in a periodic amorphous cell of about 72 metal atoms, made self-consistent at the one k-point (¼, ¼, ¼). Each run begins with a rough one in PBEsol, which in a charged cell gives a BRMIX warning, as it starts from neutral atoms. Every run is a single point at a structure that r²SCAN relaxed in our DFT code, in a cell that a learned potential had quenched. A defect's structure is a minimum from a search about one site. It needn't be the lowest there, nor its charge the stable one. The cell has one defect for about 100 O, and a uniform background cancels any charge. Its O are matched to the perfect film's by the least movement, which also names any vacant site, and a distance from the defect is from the nearest of that site and its H. r²SCAN and LAK are meta-GGAs, and HSE06 is a screened hybrid. A shift is a core electron's binding energy, as XPS sees it, less its element's mean in the perfect cell. An initial-state shift has no hole, and is that of the depth of r²SCAN's 1s level, for the metals too. A shift with the hole comes from the cost in total energy of taking an electron from one atom's O 1s, In 3d, Ga 2p or Zn 2p shell and out of the cell, while the valence electrons relax, without spin, and the atoms and the other core electrons are held. That cost less the 1s level's depth is set against its mean over eight O, or two atoms of that metal, drawn at random from the perfect cell, and the difference is added to the initial-state shift. A defect's cell is aligned with the perfect one on the levels of the half of the atoms that lie furthest from the defect. The atoms described are any hydroxyl's O, the nearest metal to any H on metal and, where electrons are trapped, the nearby metal or pair of metals whose spheres gain most s electrons in r²SCAN. Beside an H, those must also match the metals that hold the electrons in our DFT code. If that leaves no O or no metal, the most changed one is added, which is that within 4 Å whose 1s level the defect moves most, up or down. In, Ga and Zn count as bonded to O within 2.65, 2.35 and 2.5 Å, and to H within 2.45, 2.2 and 2.25, and H to O within 1.3.", "film's_making": "The film is modelled by 7 cubic, periodic and stoichiometric cells of 156 atoms, with no surface and no hydrogen of their own. A learned potential cooled each from a melt, at 30 K/ps from 1,900 to 700 K, at no pressure. Most compositions were cooled more slowly, but those like this one then tend to crystallise. 1 more of this film's cells was dropped for beginning to crystallise. r²SCAN relaxed the cells to zero pressure, though a cube keeps a shear stress of about 1 GPa, and aged them: it put a vacancy (neutral, and +2) or a proton at each O, or a hydride beside each metal atom, relaxed, undid that and relaxed again, and kept any form that was over 0.04 eV lower with no O–O or metal–metal bond. A wider search can still find lower ones. A sputtered or ALD film isn't made so, and its structure may differ.", "known_errors": "An initial-state shift can have the wrong sign beside a defect: in our first 450 or so defects, r²SCAN's hole added 0.4 to 1.0 eV at a hydroxyl, and took 0.3 to 1.0 eV from a metal with trapped electrons, 0.2 ± 0.1 from a hydride's metal and 0.1 ± 0.2 from an O beside a vacancy. Beside a charged defect that was alone, with no free carriers, the shifts would be roughly 0.2 eV higher for each positive charge and lower for each negative one, which can be 100% of them, and that isn't added. The few drawn atoms leave the zero of the shifts with a hole unsure by about 0.04 eV, or 8% of a shift of 0.5 eV. In five defects' cells, a cutoff of 600 eV or four k-points moved r²SCAN's shifts by at most 0.01 eV, or 2% of their mean size. Between gases, such shifts were within about 5% of those of PySCF with all electrons, though each metal had only two or three gases. No larger cell was tried, and no second code has repeated a film.", "lab_check": "Against hydroxyls' measured O 1s shifts in eight crystalline hydroxides and oxyhydroxides, r²SCAN's were 14% (0.16 eV) off on average, mostly too small, which passes our bar of 25%. LAK's and HSE06's were 12% off. In amorphous InGaZnO₄, ZnGa₂O₄ and ZnAl₂O₄, seven separations of O 1s from a metal's line, less the same in that metal's own oxide, were 92% (0.23 eV) off in r²SCAN, which misses that bar, though the sources themselves scatter by 0.1 to 0.3 eV. The shifts of metal–metal bonds in GaSe and InSe had the right sign and were 33% too small, but are too few for a test. No shift at a vacancy or a hydride was checked.", "series": "XPS shifts: single H atoms in oxygen vacancies in amorphous Ga–Zn oxide (Ga:Zn = 1:2)", "cell": {"name": "cell 2, site 131", "atoms_with_no_defect": "Ga24 Zn48 O84", "side_Å": 12.45, "film's_density_g/cm³": 5.14}, "charge": "+1", "hydrogen_is": "H on metal", "metals_about_the_vacant_site_in_the_perfect_film": "Ga2Zn", "atoms_within_4_Å_of_the_defect_or_described_below,_by_their_numbers_in_this_cell,_xyz_in_Å": "the vacant site: 0.19 0.05 0.00; H 155: 0.00 0.00 0.00; Ga 23: -1.18 0.67 0.94; Zn 37: -0.48 -1.46 -1.03; Zn 41: 0.82 0.87 -2.27; O 115: 2.50 1.36 -0.95; O 122: -2.05 1.97 0.06; O 110: -2.32 -0.68 1.50; O 130: 1.43 -2.28 -1.16; O 141: -2.31 -0.97 -1.43; O 84: -0.50 1.49 2.44; O 104: -0.71 -2.99 0.37; O 79: 2.87 -0.74 1.36; O 123: 0.12 -0.80 -3.02; Ga 2: 3.16 0.93 0.80; O 76: -0.48 2.35 -2.36; Zn 26: -1.47 -2.32 2.10; Zn 59: 0.85 2.87 2.22; O 81: 2.53 2.57 1.35; Ga 4: 1.06 -3.58 0.10; Zn 60: -1.14 3.54 -0.50; Zn 53: 2.04 -1.73 2.83; Zn 50: -3.71 -1.25 -0.15; O 94: 0.52 3.95 0.47; Ga 20: 2.28 3.43 -0.39", "about_this_form": ["The film doesn't go back once this defect is undone, so its changes include a lasting rearrangement."], "atoms": [{"line": "O 1s of atom 76", "is": "the most changed O within 4 Å", "neighbours_(and_how_many_O_each_metal_has)": "Ga at 1.85 Å (4 O), Zn at 1.98 Å (4 O), Zn at 2.00 Å (4 O), Zn at 2.31 Å (4 O)", "from_the_defect_Å": 3.37, "in_the_perfect_film": "Ga at 1.81 Å (4 O), Zn at 1.92 Å (4 O), Zn at 1.92 Å (4 O)", "moved_from_there_Å": 0.33, "initial-state_shift_in_r²SCAN_eV": 0.55, "of_which_the_change_from_the_perfect_film_eV": 0.81, "shift_with_the_hole_eV": {"r²SCAN": 0.52, "LAK": 0.54, "HSE06": 0.53}}, {"line": "Ga 2p of atom 23", "is": "the nearest metal to an H on metal", "neighbours": "O at 1.79, 1.84 and 1.86 Å; H at 1.65 Å; nearest metal Zn at 2.98 Å", "from_the_defect_Å": 1.65, "in_the_perfect_film": "O at 1.79, 1.85, 1.85 and 1.86 Å; nearest metal Zn at 3.07 Å", "moved_from_there_Å": 0.07, "initial-state_shift_in_r²SCAN_eV": 0.13, "of_which_the_change_from_the_perfect_film_eV": 0.37, "shift_with_the_hole_eV": {"r²SCAN": -0.07, "LAK": -0.07, "HSE06": -0.04}}], "other_atoms_within_4_Å": {"columns": "the atom (and its neighbours), its distance from the defect in Å, its initial-state shift in r²SCAN, and the change in that from the perfect film, in eV", "rows": ["Zn 37 (4 O and 1 H, was 5 O) 1.85 0.70 0.70", "Zn 41 (4 O) 2.50 0.68 0.63", "O 115 (Ga3Zn) 2.81 0.86 0.21", "O 122 (GaZn2) 2.84 -0.41 0.09", "O 110 (GaZn3) 2.85 0.48 -0.01", "O 130 (GaZn3) 2.88 0.02 0.10", "O 141 (GaZn2) 2.89 0.08 0.15", "O 84 (Ga2Zn2) 2.90 -0.01 -0.02", "O 104 (Ga2Zn2) 3.09 0.16 -0.10", "O 79 (GaZn2) 3.10 0.25 0.36", "O 123 (Zn4) 3.13 0.28 0.19", "Ga 2 (4 O) 3.19 0.42 0.23", "Zn 26 (4 O) 3.45 0.15 -0.12", "Zn 59 (4 O) 3.65 0.10 -0.13", "O 81 (Ga2Zn, was Ga2Zn2) 3.69 -0.01 -0.22", "Ga 4 (4 O) 3.73 0.04 -0.17", "Zn 60 (4 O) 3.76 0.12 0.15", "Zn 53 (4 O) 3.82 0.36 0.18", "Zn 50 (4 O) 3.92 0.02 0.17", "O 94 (GaZn3) 3.94 0.48 0.07", "Ga 20 (5 O) 3.99 0.25 0.11"]}, "initial-state_shifts_in_r²SCAN_of_the_cell's_83_O": {"mean_change_from_the_perfect_film_of_the_12_within_4_Å_eV": 0.14, "greatest_eV": {"here": 0.86, "at_the_same_sites_in_the_perfect_film": 0.9}, "number_over_+0.8_eV": {"here": 4, "at_the_same_sites_in_the_perfect_film": 3}}, "rough_addition_to_the_shifts_beside_the_defect_if_it_were_alone,_with_no_background_or_free_carriers,_as_a_point_charge_in_the_film's_calculated_static_permittivity_eV": 0.25, "mean_seconds_for_one_hole_on_16_vCPUs,_with_the_last_two_starting_from_r²SCAN's_orbitals": {"the start in PBEsol": 202, "r²SCAN": 254, "LAK": 264, "HSE06": 1988}, "run_times": ["r²SCAN ground state, with core levels and field gradients, in VASP, 2 runs (156 atoms): 499 to 522 s each on 16 vCPUs (AMD EPYC, Intel Xeon).", "single points with a core hole in r²SCAN, then LAK, then HSE06, in VASP, 2 runs (156 atoms): 2,539 to 2,880 s each on 16 vCPUs (Intel Xeon).", "LAK ground state, with core levels and field gradients, in VASP (156 atoms): 634 s on 16 vCPUs (AMD EPYC).", "HSE06 ground state, with core levels and field gradients, in VASP (156 atoms): 2,934 s on 16 vCPUs (Intel Xeon)."]}